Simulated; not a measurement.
{"formula": "LiCaAlF6", "space_group": "P-31c", "property": "the elastic constants, and the bulk, shear and Young's moduli, in a hybrid", "method": {"name": "small strains in a hybrid, starting from the crystal as relaxed in B3LYP", "program": "dft", "run_in": "B3LYP", "as_run": ["The DFT code strained the relaxed crystal in B3LYP. Its stresses are corrected for a coarse k-mesh by runs of r²SCAN."], "in_general": "The crystal is strained slightly along each independent direction, in the hybrid that relaxed it and its own magnetic order. Each cell's atoms are relaxed on a coarse k-mesh, and r²SCAN's change of stress on a fine one corrects for that, except in a magnetic or correlated insulator, or where a strain nearly closes r²SCAN's gap. The moduli are Hill's means at 0 K. The DFT code relaxes the crystal and each strained cell's atoms, and gives the stresses. Our own scripts combine them and fit the constants."}, "notes": ["The DFT code strained the relaxed crystal in B3LYP. Its stresses are corrected for a coarse k-mesh by runs of r²SCAN."], "values": {"bulk_modulus_in_GPa": 69, "shear_modulus_in_GPa": 38, "Young's_modulus_in_GPa": 96}, "structure": {"cell": {"a": 5.039, "c": 9.739}, "sites": [["Li", "2c", "1/3", "2/3", 0.25], ["Ca", "2b", 0, 0, 0], ["Al", "2d", "2/3", "1/3", 0.25], ["F", "12i", 0.0306, 0.3761, 0.644]], "relaxed_in": "B3LYP", "starting_structure": "a measured one from the Crystallography Open Database"}, "notes_on_the_results": {"notes": ["Elastic constants in GPa (atoms relaxed under strains of about 1%, x along a and y in the plane of a and b): C₁₁ = 117, C₁₂ = 41.6, C₁₃ = 49.2, C₃₃ = 108, C₄₄ = 49.3, C₁₅ = 17.5.", "A polycrystal, by Hill's mean: bulk modulus 69.2 GPa, shear modulus 37.6 GPa, Young's modulus 95.5 GPa, Poisson's ratio 0.27.", "Held at the hybrid's lattice and not its own, and with its atoms relaxed, r²SCAN gives a bulk modulus of 65.1 GPa and a shear modulus of 37.0 GPa."]}, "run_times": {"this_calculation": ["r²SCAN relaxation in a fixed cell for the elastic constants, 5 runs (18 atoms, 108 k-points): from 7 s to 21 s (both of those: 4 steps) on 16 vCPUs, summing to 57 s.", "B3LYP relaxation in a fixed cell for the elastic constants, 4 runs (18 atoms, 18 k-points, 2 steps): 8 to 15 s each on 16 vCPUs, summing to 41 s.", "r²SCAN single point for the elastic constants, 8 runs (18 atoms): from 6 s (18 k-points) to 22 s (108 k-points) on 4 vCPUs (Intel Xeon), summing to 88 s.", "Together these used 32 vCPU-minutes."]}}